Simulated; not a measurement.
{"formula": "NbSe3", "space_group": "P2_1/m", "property": "relaxed structure and ground state", "method": {"name": "BEEF-vdW", "program": "VASP 6.6.1", "in_general": "The crystal is relaxed with density functional theory in VASP, a plane-wave PAW code, using BEEF-vdW, a nonlocal van der Waals functional that was trained on molecules, solids and surfaces, with spin. DFT starts from a learned potential's guess (PET-MAD or PET-OMat) where that lies near the starting structure, and from the starting structure too where the guess goes far. A few collinear magnetic orders are tried wherever a moment survives, and the relaxation keeps the starting symmetry unless such an order lowers it. All this is at 0 K, for perfectly ordered crystals, without zero-point energy, spin–orbit coupling or a Hubbard U. VASP gives the energies, forces and stresses, and our own optimiser moves the atoms and the cell, with the stress corrected for the finite cutoff."}, "values": {"volume_Å3_per_atom": 23.35, "density_g_per_cm3": 5.86, "formation_energy_eV_per_atom": -0.64, "band_gap_eV": 0.0, "magnetic_order": "none"}, "structure": {"cell": {"a": 10.519, "b": 3.52, "c": 16.044, "beta": 109.4}, "sites": [["Nb", "2e", 0.0317, 0.25, 0.3839], ["Nb", "2e", 0.3398, 0.25, 0.0386], ["Nb", "2e", 0.3827, 0.25, 0.7087], ["Se", "2e", 0.1211, 0.25, 0.5674], ["Se", "2e", 0.4164, 0.25, 0.2212], ["Se", "2e", 0.46, 0.25, 0.9071], ["Se", "2e", 0.5896, 0.25, 0.4074], ["Se", "2e", 0.7644, 0.25, 0.5837], ["Se", "2e", 0.7801, 0.25, 0.2521], ["Se", "2e", 0.8218, 0.25, 0.0741], ["Se", "2e", 0.827, 0.25, 0.9256], ["Se", "2e", 0.9379, 0.25, 0.7331]], "relaxed_in": "BEEF-vdW", "starting_structure": "a measured one from the Crystallography Open Database", "before_relaxation": {"space_group": "P2_1/m", "cell": {"a": 10.009, "b": 3.48, "c": 15.497, "beta": 108.04}, "sites": [["Nb", "2e", 0.0347, 0.25, 0.3815], ["Nb", "2e", 0.3329, 0.25, 0.0387], ["Nb", "2e", 0.3897, 0.25, 0.7059], ["Se", "2e", 0.1244, 0.25, 0.5665], ["Se", "2e", 0.4029, 0.25, 0.2241], ["Se", "2e", 0.4613, 0.25, 0.9054], ["Se", "2e", 0.5775, 0.25, 0.4131], ["Se", "2e", 0.7533, 0.25, 0.5877], ["Se", "2e", 0.7785, 0.25, 0.2512], ["Se", "2e", 0.8312, 0.25, 0.0755], ["Se", "2e", 0.842, 0.25, 0.9246], ["Se", "2e", 0.9355, 0.25, 0.739]]}}, "measured": ["Measured at 145 K: a = 10.009 Å, b = 3.480 Å, c = 15.497 Å and β = 108.04° (Hodeau et al., Journal of Physics C Solid State Physics, 1978; COD 1009037). The relaxed volume is 9.2% larger. In the measured cell, the relaxed fractional coordinates put every atom within 0.18 Å of its measured place."], "notes_on_the_results": {"notes": ["Relaxed NbSe₃: space group P2_1/m, 24 atoms in the primitive cell, 23.35 Å³ per atom, 5.86 g/cm³", "Neighbours: Nb1 and Nb2 have 8 Se at 2.66 to 2.80 Å. Nb3 has 8 Se at 2.65 to 3.01 Å. Se1 and Se3 have 4 Nb at 2.66 to 3.01 Å. Se2 and Se6 have 3 Nb at 2.67 to 2.79 Å and 1 Se at 2.94 to 3.03 Å. Se4 has 2 Nb at 2.65 Å and 2 Se at 2.81 and 2.94 Å. Se5 and Se7 have 2 Se (1 at 2.40 to 2.48 and 1 at 2.81 to 3.03 Å) and 2 Nb at 2.69 Å. Se8 and Se9 have 1 Se at 2.40 to 2.48 Å and 2 Nb at 2.67 to 2.68 Å. The shortest Nb–Nb distance is 3.52 Å.", "The strongest bonds, judged by their lengths, form layers, and the shortest contact between those is Se–Se at 3.65 Å.", "DFT ends in this structure both from the starting structure and from a learned potential's guess.", "Formation energy: −0.640 eV per atom, from bcc Nb (space group Im-3m) and trigonal Se (space group P3_121).", "Magnetism: no moments. No lower state came from starting with parallel spins.", "Band gap (BEEF-vdW): none, so it is a metal. The density of states at the Fermi level, averaged over about 0.1 eV, is 0.18 per eV per atom."]}, "run_times": {"this_calculation": ["The learned potential PET-MAD, first guess at the structure, which DFT may not use (24 atoms): 16 s on 4 vCPUs (AMD EPYC).", "VASP, BEEF-vdW single point, 4 runs (24 atoms, light settings): from 70 s (12 k-points, spin-polarised) to 5.5 min (48 k-points, spin-polarised) on 32 vCPUs, summing to 12 min.", "The learned potential PET-OMat, finite-difference Hessian to precondition DFT's relaxation, 3 runs (24 atoms): 10 to 18 s each on 4 vCPUs (AMD EPYC), summing to 41 s.", "VASP, BEEF-vdW relaxation, 3 runs (24 atoms): from 13 min (18 k-points, 6 steps) to 22 min (84 k-points, 3 steps) on 32 vCPUs (AMD EPYC), summing to 57 min.", "VASP, BEEF-vdW single point with band energies (24 atoms, 84 k-points, bands at 64 k-points): 7.6 min on 32 vCPUs (Intel Xeon).", "Together these used 41 vCPU-hours."]}}